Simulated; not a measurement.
{"formula": "Rb4Mg3VF12", "space_group": "Im-3m", "property": "refractive index and optical absorption", "method": {"name": "r²SCAN+U by independent particles, moved to HSE06's gap, without excitons, local fields, phonons or spin–orbit coupling", "program": "dft", "known_error": "We have no test on magnets, and in our tests on 54 other crystals with direct gaps over 1.2 eV, it missed the refractive index measured below the gap by 3% on average."}, "notes": ["In a magnet one shift for all transitions is crude, and those within an ion's own shell, which colour many such crystals, are missing.", "The onsets share the error of HSE06's gap. In our tests on 44 magnetic insulators of 3d metals, HSE06 missed the measured gap, mostly an edge of absorption, by 0.7 eV on average, and was usually too wide.", "The remaining notes are on the crystal's structure and ground state.", "In our tests on five chlorides and bromides, the gap in r²SCAN with a U was up to 1.5 eV too narrow. We have tested no fluoride, whose gap may be several eV too narrow.", "r²SCAN+U can choose the wrong magnetic order, or give one to a crystal that really has none."], "caution": "The crystal's structure or ground state is in some doubt; see the notes after the results.", "values": {"refractive_index_at_long_wavelengths": 1.48, "electronic_permittivity": 2.19, "refractive_index_at_589_nm": 1.49, "abbe_number": 100, "onset_of_direct_absorption_at_1_per_μm_eV": 7.44, "onset_above_band_gap_eV": 2.92, "onset_of_direct_absorption_at_10_per_μm_eV": 9.68, "direct_absorption_at_589_nm_per_μm": 0, "efficiency_of_an_ideal_solar_cell_0.5_μm_thick_by_direct_absorption_percent": 0.0}, "structure": {"cell": {"a": 8.18}, "sites": [["Rb", "8c", 0.25, 0.25, 0.25], ["Mg", "6b", 0, 0.5, 0.5], ["V", "2a", 0, 0, 0], ["F", "12d", 0.25, 0, 0.5], ["F", "12e", 0.2566, 0, 0]], "relaxed_in": "r²SCAN+U (U = 1 eV on V)", "starting_structure": "a calculated one from the Alexandria database"}, "ground_state": {"method": "r²SCAN+U", "program": "dft", "energy_above_hull_meV_per_atom": 1, "magnetic_order": "ferromagnetic", "kind_of_order_is_decided_in_this_method": false}, "notes_on_the_results": {"notes": ["Every transition is moved up by 0.88 eV, which makes the least direct gap 4.54 eV, as in HSE06. The band gap in HSE06 is 4.52 eV, and without phonons nothing is absorbed between the two. The calculated cell is nearly 4 copies of a smaller one, whose bands it folds together, so the least direct gap here may be an indirect gap of that smaller cell.", "The transition across r²SCAN+U's least direct gap, at Γ in this cell's folded zone, is forbidden or nearly so: its Kane energy 2|p|²/m is under 0.01 eV. No transition at that point up to 3.0 eV higher has a mean Kane energy of 1 eV.", "Direct absorption that is under 1 per μm, but can still matter in a thick piece, begins at the least direct gap of 4.54 eV.", "Up to 12 eV, the mean ε₂, smoothed by 0.1 eV, has a peak of 1.3 at 11.1 eV.", "The remaining notes are on the crystal's structure and ground state.", "The magnetic order is undecided, since the lowest states are too close to rank with confidence. The spins lie 7.1 Å or more apart and hardly couple, so they would be paramagnetic at all but the lowest temperatures.", "The gap depends on the order: in r²SCAN+U and on the same k-points, another state, with opposed spins and no net moment, has a gap that is 0.09 eV wider."]}, "run_times": {"this_property": ["HSE06 single point with band energies (20 atoms, 3×3×3 k-mesh, bands at 3 k-points, spin-polarised): 35 s on 16 vCPUs (Intel Xeon).", "r²SCAN+U single point with independent-particle optics (20 atoms, 6×6×6 k-mesh, 148 bands, k·p interpolation between the k-points, spin-polarised): 1.8 min on 4 vCPUs (Intel Xeon).", "r²SCAN+U single point with independent-particle optics (20 atoms, 6×6×6 k-mesh, 1 k-point for the optics, 40 empty bands, spin-polarised): 20 s on 16 vCPUs (Intel Xeon).", "Together these used 22 vCPU-minutes."]}}